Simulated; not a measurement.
{"formula": "Sr4VMoO8", "space_group": "C2/m", "property": "effective masses", "method": {"name": "r²SCAN+U without spin–orbit coupling or phonons, as the bare bands' conductivity masses, averaged over each edge's carriers at 300 K", "program": "The DFT code and BoltzTraP2 26.3.1", "known_error": "We have no test on magnets, whose masses depend strongly on the functional and the U."}, "notes": ["A carrier's mass is the harmonic mean over directions.", "The distance to the next band is the least at one k-point, among the states within 0.1 eV of the edge.", "The masses are averaged over magnetic domains.", "The moments are held in their order, which a real crystal may have lost at 300 K. Another order, even of nearly the same energy, can halve or double a heavy mass.", "These masses can depend strongly on the U, and with the same U two codes differed by a quarter in one of our tests. Real carriers in such a crystal may hop as small polarons, which are left out.", "The remaining notes are on the crystal's structure and ground state.", "The gap in r²SCAN+U may be too narrow, but a U on Mo or W can also open a gap in a crystal that is really a metal.", "r²SCAN+U can choose the wrong magnetic order, or give one to a crystal that really has none.", "With a U, an order of the d orbitals can distort a crystal far more than it really does."], "caution": "Some of these results are doubtful; see the notes after them.", "values": {"electron_mass_mₑ": 1.4, "electron_masses_by_direction_mₑ": {"along [101]": 0.48, "along b": 18, "along [10−1]": 32}, "electron_density_of_states_mass_mₑ": 5.5, "effective_density_of_conduction_states_at_300_K_per_cm3": 3.2e+20, "distance_to_the_next_conduction_band_of_its_spin_eV": 0.0, "hole_mass_mₑ": 2.9, "hole_masses_by_direction_mₑ": {"along [101]": 1.1, "along [10−1]": 14, "along b": 15}, "hole_density_of_states_mass_mₑ": 7.7, "effective_density_of_valence_states_at_300_K_per_cm3": 5.3e+20, "distance_to_the_next_valence_band_of_its_spin_eV": 0.0}, "structure": {"cell": {"a": 5.515, "b": 12.696, "c": 5.512, "beta": 90.8}, "sites": [["Sr", "4g", 0, 0.3521, 0], ["Sr", "4h", 0, 0.1458, 0.5], ["V", "2a", 0, 0, 0], ["Mo", "2d", 0, 0.5, 0.5], ["O", "4g", 0, 0.1592, 0], ["O", "4h", 0, 0.3385, 0.5], ["O", "4i", 0.246, 0, 0.7527], ["O", "4i", 0.2563, 0, 0.2554]], "relaxed_in": "r²SCAN+U (U = 1 eV on V and 2.7 eV on Mo)", "starting_structure": "a guess, made by putting other elements into another crystal's structure, and relaxing or resizing it with learned potentials"}, "ground_state": {"method": "r²SCAN+U", "program": "dft", "energy_above_hull_meV_per_atom": 0, "magnetic_order": "antiferromagnetic"}, "notes_on_the_results": {"notes": ["The gap of these bands, 0.86 eV, is well under HSE06's, 1.80, but HSE06 can overstate the gaps of such compounds, so either may be the nearer.", "The magnetic cell is twice as large as the crystal's primitive cell. That folds the bands, so the next band can be the same one, brought from another wavevector.", "The remaining notes are on the crystal's structure and ground state.", "The crystal's relaxation began in space group Cmmm with 14 atoms in the primitive cell, and didn't keep that symmetry.", "The lowest calculated mixture of competing phases rests on the fitted energy of Mo, with which that metal's compounds are usually off by 0.1 eV for each of its atoms, and seldom by over 0.3. Alloys and other metal-rich compounds of Mo are left out in r²SCAN+U, and one of them might lower the mixture."]}, "run_times": {"this_property": ["r²SCAN+U single point with band energies, 5 runs (28 atoms, 120 k-points, spin-polarised): from 60 s (bands at 76 k-points) to 1.8 min (bands at 320 k-points) on 16 vCPUs (AMD EPYC), summing to 7.2 min.", "BoltzTraP2, band interpolation and Boltzmann transport (28 atoms, 12 bands, 598 irreducible k-points): 8 s on 4 vCPUs (AMD EPYC).", "Together these used 1.9 vCPU-hours."]}}